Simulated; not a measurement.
{"formula": "KLi3Ca4Cl12", "space_group": "Im-3", "property": "band gap", "method": {"name": "HSE06, without phonons or spin–orbit coupling, but for the values that name the coupling", "program": "dft"}, "structure": {"cell": {"a": 9.99}, "sites": [["K", "2a", 0, 0, 0], ["Li", "6b", 0, 0.5, 0.5], ["Ca", "8c", 0.25, 0.25, 0.25], ["Cl", "24g", 0, 0.1695, 0.3159]], "relaxed_in": "r²SCAN+rVV10", "starting_structure": "a calculated one from the Alexandria database"}, "values": {"band_gap_eV": 6.79, "gap_type": "indirect", "valence_top_at": "H", "conduction_bottom_at": "Γ", "least_direct_gap_eV": 6.91, "least_direct_gap_at": "Γ", "band_gap_with_spin_orbit_eV": 6.78}, "ground_state": {"method": "r²SCAN+rVV10", "program": "dft", "energy_above_hull_meV_per_atom": 52, "band_gap_eV": 6.07, "magnetic_order": "none"}, "notes_on_the_results": {"notes": ["The gap with spin–orbit coupling is HSE06's, less the 0.01 eV that the coupling takes from the gap in r²SCAN on this structure."], "on_the_method": {"known_error": "In our tests on 19 halides to which it gave over 6 eV, HSE06 was 2 eV narrower than the measured gap on average."}}, "run_times": {"this_property": ["HSE06 single point with band energies (20 atoms, 3×3×3 k-mesh, bands at 3 k-points): 28 s on 16 vCPUs (Intel Xeon).", "r²SCAN single point, 2 runs (20 atoms): 8 s (3×3×3 k-mesh) and 15 s (5×5×5 k-mesh) on 4 vCPUs (Intel Xeon).", "r²SCAN single point with band energies (20 atoms, 3×3×3 k-mesh, bands at 25 k-points): 14 s on 16 vCPUs (Intel Xeon).", "r²SCAN single point with band energies (20 atoms, 3×3×3 k-mesh, bands at 14 k-points): 19 s on 4 vCPUs (Intel Xeon).", "r²SCAN+SOC single point with band energies (20 atoms, 3×3×3 k-mesh, with a search for the band edges over many further k-points): 19 s on 16 vCPUs (Intel Xeon).", "Together these used 19 vCPU-minutes.", "Of these, the runs added for a study of the band edges with spin–orbit coupling (methods run: r²SCAN, r²SCAN+SOC) used 12 vCPU-minutes.", "A calculation may also rest on runs that weren't added for it."]}}